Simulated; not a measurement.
{"formula": "Au(HF2)F4", "space_group": "C2", "property": "electric field gradients and quadrupole couplings", "method": {"name": "r²SCAN+rVV10", "program": "dft", "known_error": "These runs use's own PAW data, which differ from the ground state's."}, "notes": ["The gradients are for atoms at rest. Vzz is the tensor's principal value of largest size. A coupling is the size of eQVzz/h, for the isotope's tabulated quadrupole moment Q (Stone, IAEA, INDC(NDS)-0833, 2021). A site's number counts its element's sites in the structure's order.", "Spin–orbit coupling is left out, which can move the gradients at and beside Au. In our tests it moved some heavy elements' by next to nothing, and Bi's in Bi₂Se₃ by over half.", "Our tests had no ²H.", "The remaining notes are on the crystal's structure and ground state.", "In our tests on compounds of Rh, Ir, Pd, Pt or Au with oxygen or a halogen, the gap in r²SCAN+rVV10 was typically 30 to 50% narrower than HSE06's, which may itself be too wide."], "values": {"sites": {"Au": {"Vzz_1e21_V_per_m2": -22.2, "asymmetry": 0.16, "Vzz_axis": "towards a neighbouring F", "isotope": "197Au", "quadrupole_coupling_size_MHz": 294, "highest_NQR_line_MHz": 148}, "H": {"Vzz_1e21_V_per_m2": 0.67, "asymmetry": 0.12, "isotope": "2H", "quadrupole_coupling_size_MHz": 0.047, "highest_NQR_line_MHz": 0.036}, "F1": {"Vzz_1e21_V_per_m2": 19.6, "asymmetry": 0.77}, "F2": {"Vzz_1e21_V_per_m2": 36.8, "asymmetry": 0.02}, "F3": {"Vzz_1e21_V_per_m2": 31.2, "asymmetry": 0.02}}}, "structure": {"cell": {"a": 4.875, "b": 8.382, "c": 4.59, "beta": 96.66}, "sites": [["Au", "2a", 0, 0, 0], ["H", "2b", 0, 0.8367, 0.5], ["F", "4c", 0.1216, 0.8353, 0.7311], ["F", "4c", 0.1269, 0.1582, 0.7616], ["F", "4c", 0.157, 0.4975, 0.7551]], "relaxed_in": "r²SCAN+rVV10", "starting_structure": "a guess, made by putting other elements into another crystal's structure, and relaxing or resizing it with learned potentials"}, "ground_state": {"method": "r²SCAN+rVV10", "program": "dft", "energy_above_hull_meV_per_atom": 0, "magnetic_order": "none"}, "notes_on_the_results": {"notes": ["By Löwdin's projections in the DFT code, Au's d orbitals hold 8.24 electrons, and dxy + dx²−y² − (dxz + dyz)/2 − dz² is −0.05, with z along the axis of Vzz. These counts move charge from anions to cations, so they compare only between sites with like neighbours, and to about 0.03 electron. A positive imbalance makes Vzz more positive, but uneven p orbitals, which aren't counted, often outweigh it.", "The gradient at Au is less sure than the known error says. Those of linear gold(I) were 11 to 38% too small, and those of square-planar gold(III) up to 1.9 mm/s off, most of all where the measured one is near zero.", "The remaining notes are on the crystal's structure and ground state.", "The crystal's relaxation began in space group P1 with 8 atoms in the primitive cell, and ended within 0.03 Å of the higher symmetry of space group C2."]}, "run_times": {"this_property": ["r²SCAN+rVV10 single point with electric field gradients (8 atoms, 448 k-points): 48 s on 4 vCPUs (Intel Xeon).", "r²SCAN+rVV10 single point (8 atoms, 448 k-points): 19 s on 16 vCPUs (Intel Xeon).", "Together these used 8.3 vCPU-minutes."]}}